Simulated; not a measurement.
{"formula": "DyWC2", "space_group": "Pnma", "property": "plasma frequency and Fermi velocity", "method": {"name": "r²SCAN", "program": "Our DFT code and BoltzTraP2 26.3.1", "known_error": "In our tests on 28 metals, its plasma frequencies missed the measured ones by 13% in the median and were mostly too high, most of all in the magnets Fe and FeSn, at 1.7 and 2.6 times the measured."}, "notes": ["BoltzTraP2 interpolated the bands from 1170 irreducible k-points. The sums over the Fermi surface are at 300 K, without spin–orbit coupling. The plasma frequency is Drude's, unscreened. All electrons are taken to have one mean free path λ, which isn't calculated. Correlations that make electrons heavier are left out.", "The remaining notes are on the crystal's structure and ground state.", "Dy is calculated as trivalent, with its 4f electrons held in the core, so their moment and levels are left out. Its PAW file is pslibrary's, regenerated with an added f projector that was set by agreement with VASP.", "The ground state's values with spin–orbit coupling are our DFT code's without it, plus the changes that VASP finds in r²SCAN, since our DFT code can't add it with our PAW files that hold 4f electrons in the core."], "structure": {"cell": {"a": 5.713, "b": 3.372, "c": 10.765}, "sites": [["Dy", "4c", 0.0865, 0.25, 0.1372], ["W", "4c", 0.4027, 0.25, 0.8889], ["C", "4c", 0.1593, 0.25, 0.7528], ["C", "4c", 0.2214, 0.25, 0.483]], "relaxed_in": "r²SCAN", "starting_structure": "a calculated one from the Materials Project"}, "values": {"plasma_frequency_eV": 3.25, "rms_fermi_velocity_1e5_m_per_s": 4.39, "resistivity_times_mean_free_path_1e-16_ohm_m2": 21.9, "lowest_plasma_frequency_eV": 2.49, "highest_plasma_frequency_eV": 3.81, "resistivity_times_mean_free_path_along_best_axis_1e-16_ohm_m2": 17.2, "resistivity_times_mean_free_path_along_worst_axis_1e-16_ohm_m2": 32.8}, "ground_state": {"method": "r²SCAN", "program": "our DFT code", "energy_above_hull_meV_per_atom": 1, "magnetic_order_without_4f_moments": "none"}, "notes_on_the_results": {"notes": ["The plasma frequency is 3.81 eV along b, 3.31 along c and 2.49 along a, with a root mean square of 3.25. On their own k-mesh, these sums have 0.27 states per eV and atom at the Fermi level.", "The resistivity times λ is 17.2 × 10⁻¹⁶ Ω m² along b, 20.8 along c and 32.8 along a, with a harmonic mean of 21.9."]}, "run_times": {"this_property": ["Our DFT code, r²SCAN single point with band energies, 7 runs (16 atoms, 216 k-points): from 12 s (bands at 78 k-points) to 31 s (bands at 1,170 k-points) on 16 vCPUs (AMD EPYC), summing to 2.1 min.", "BoltzTraP2, band interpolation and Boltzmann transport, 4 runs (16 atoms): from 3 s (5 bands, 192 irreducible k-points) to 8 s (6 bands, 1,170 irreducible k-points) on 4 vCPUs (AMD EPYC), summing to 19 s.", "Together these used 35 vCPU-minutes."]}}